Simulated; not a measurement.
{"formula": "Rb2K3TlBr6", "space_group": "C2/m", "property": "band gap", "method": {"name": "HSE06, without phonons or spin–orbit coupling, but for the values that name the coupling", "program": "dft", "known_error": "In our tests on ten halides of Tl or Pb, HSE06 without spin–orbit coupling missed the measured gap by 0.3 eV on average, either way."}, "notes": ["The change that spin–orbit coupling makes to the gap is from HSE06 made self-consistent with it.", "In our tests on five halides of Tl or Pb, HSE06's gap with the coupling was 0.4 to 1.0 eV narrower than the measured one.", "Coordinates of k are in the reciprocal axes of the conventional cell."], "structure": {"cell": {"a": 20.533, "b": 4.693, "c": 9.43, "beta": 103.7}, "sites": [["Rb", "4i", 0.3344, 0, 0.1692], ["K", "2a", 0, 0, 0], ["K", "4i", 0.3334, 0, 0.6663], ["Tl", "2c", 0, 0, 0.5], ["Br", "4i", 0.1639, 0, 0.0902], ["Br", "4i", 0.1675, 0, 0.574], ["Br", "4i", 0.4966, 0, 0.7517]], "relaxed_in": "r²SCAN+rVV10", "starting_structure": "a calculated one from the Alexandria database"}, "values": {"band_gap_eV": 4.77, "gap_type": "indirect", "valence_top_at": "zone-boundary point k = (1, 0, −0.5)", "conduction_bottom_at": "zone-boundary point k = (0, 0, 0.5)", "least_direct_gap_eV": 4.81, "least_direct_gap_at": "zone-boundary point k = (1, 0, −0.5)", "band_gap_with_spin_orbit_eV": 4.48, "gap_type_with_spin_orbit": "direct, or nearly so", "least_direct_gap_with_spin_orbit_eV": 4.48}, "ground_state": {"method": "r²SCAN+rVV10", "program": "dft", "energy_above_hull_meV_per_atom": 9, "band_gap_eV": 4.25, "band_gap_with_spin_orbit_eV": 3.94, "magnetic_order": "none"}, "run_times": {"this_property": ["HSE06 single point with band energies, 2 runs (12 atoms): 9 s (10 k-points, bands at 1 k-point) and 13 s (15 k-points, bands at 6 k-points) on 16 vCPUs.", "HSE06+SOC single point with band energies (12 atoms, 10 k-points, bands at 1 k-point): 65 s on 16 vCPUs (Intel Xeon).", "Together these used 23 vCPU-minutes."]}}